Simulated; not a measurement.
{"what": "The passage of one Al atom through monolayer 1H-WS₂ with a vacancy of one W and all its six S neighbours.", "series": ["Metals through monolayer 1H-WS₂ with a vacancy of one W and all its six S neighbours (the metal changes)", "Al through openings in monolayer 1H-WS₂ (the opening changes)"], "method": "Plane-wave PAW DFT in our DFT code, with a smooth cutoff about 330 eV, Gaussian smearing of 0.01 eV, a dipole correction and a search for lower electronic states at each minimum and top. Structures, and every value that names no other method, are from r²SCAN+rVV10 on Γ alone, at its own lattice constant. The values of HSE06+rVV10, rev-vdW-DF2, RPBE are single points at those structures, and not their own minima or saddles. HSE06's rVV10 has our DFT code's own fitted damping. RPBE has no dispersion. Each value under energies includes the change that r²SCAN+rVV10 gave on a Γ-centred 3×3 k-mesh. The periodic cell is neutral, with one guest, and the sheet free-standing, with no substrate, metal film or field. Energies are static, with no zero-point or thermal terms, and with collinear spin and no spin–orbit coupling.", "search": "The learned potential PET-MAD-S 1.6 proposed the structures: it dropped the atom on up to ten spots of each face (or of one, where they're alike) and put it at 16 random places in the sheet, all within 3.8 Å of the defect's middle. The minima and tops given here were then relaxed in r²SCAN+rVV10, with every atom free and the cell fixed, the tops by a climbing elastic band. The atom was also dropped into the widest channel in r²SCAN+rVV10 itself. The path is the lowest over all those hops, which may be joined through copies by symmetry. Hops that looked far lower than the highest weren't climbed. No path was tried on which the atom stays behind in place of one of the sheet's, so a lower route may exist.", "lab_check": "The barriers are unchecked, as we found no measured one for a metal's passage through a known opening. Against related measurements, mostly on supported sheets or bulk crystals, r²SCAN+rVV10 missed two of our marks. Taking a top under the free atom's energy plus 0.3 eV as passable, it gave 4 of 5 reported outcomes (3 of them inferred with DFT's help), but not the only one that was blocked, Au at bilayer silica. For K on graphene it gave a binding 46% (0.46 eV) stronger, and a height just over 7% lower, than those on graphite, against marks of 25% and 7%. It met our marks on 6 bond lengths in graphene's holes (1.2% off on average; 4 are EXAFS fits of N-doped carbon powders) and on adatoms' sites and magnetism (5 of 6 right, but not Co's site).", "known_errors": "The search can miss a lower path or minimum. A second one, with other random starts and twice the effort, moved 5 of 58 random cases' barriers by over 0.1 eV: one down by 0.4 eV (53%), and four up by 8 to 14%. Another learned potential led DFT to a barrier over 0.1 eV lower in 2 of 27 (by 4 to 5%), and to such a deeper minimum in 1 of 28 (by 7% of its binding). Cells about twice as large moved 10 barriers by 0.05 eV on average (1.5% of their mean, but 45% of the smallest), and their binding energies by up to 7%, though the cases that depend most on the k-mesh weren't among them. In 4 cases VASP, on the same structures, differed by up to 0.02 eV in the barrier (at most 8%) and up to 0.13 eV in the binding energy (29% of that one).", "definitions": "A minimum counts if the guest has pulled none of the sheet's atoms from its place and lies within 4.6 Å of the defect's axis, or else only where no other was found. A landing is the lowest such one that an atom dropped from that side relaxed into, which can lie within the sheet, or at which the proposed paths stopped at over 2.1 Å from the middle on that side, if the way from there has the same top. A barrier is the path's top over that landing, so it leaves out the energy to get away again afterwards. The binding energy is the free atom's and the empty sheet's, less that of the deepest minimum that counts, which needn't lie on the path. A height is over the sheet's middle plane, as that lies about the atom. The solid metal is fcc Al.", "empty_sheet": {"cell": "W26S48", "unstrained_lattice_constant_A": 3.17, "faces_are_alike": true, "widest_straight_channel_radius_to_the_nuclei_A": 3.11, "cell_moment_muB": {"r²SCAN+rVV10": 4.0, "HSE06+rVV10": 4.0, "rev-vdW-DF2": 2.0, "RPBE": 4.0}, "highest_filled_and_lowest_empty_level_from_the_upper_vacuum_eV": {"r²SCAN+rVV10": [-5.6, -5.21], "HSE06+rVV10": [-5.9, -5.0]}, "about": "This is the lowest form that was found from starts near the plain cut. One whose atoms have hopped to other sites could be lower.", "largest_move_as_the_opening_relaxed_A": 0.34}, "free_atom_moment_muB": {"r²SCAN+rVV10": 1.0, "HSE06+rVV10": 1.0, "rev-vdW-DF2": 1.0, "RPBE": 1.0}, "outcome": "From above the atom relaxes as far as it does from below, so no barrier was found on the way in. What holds it back is the depth of its minimum. In r²SCAN+rVV10 the opening holds the atom 6.2 eV more tightly than the perfect sheet does, so getting away costs more than passing.", "energies": {"barrier_from_above_eV": {"r²SCAN+rVV10": 0.0}, "binding_energy_eV": {"r²SCAN+rVV10": 7.26, "HSE06+rVV10": 7.38, "rev-vdW-DF2": 6.93, "RPBE": 6.59}, "deepest_minimum_over_the_solid_metal_eV": {"r²SCAN+rVV10": -3.53}, "deepest_minimum_over_an_adatom_on_the_perfect_sheet_eV": {"r²SCAN+rVV10": -6.18, "HSE06+rVV10": -6.22, "rev-vdW-DF2": -5.89, "RPBE": -6.09}}, "agreement": {"binding_energy": "The 4 functionals span 0.79 eV (11% of r²SCAN+rVV10's value), and agree on the sign."}, "landing_from_above": {"height_A": 0.0, "nearest_neighbours_A": {"W": [2.97, 2.97, 2.99, 2.99, 2.99, 2.99]}, "guest_hirshfeld_moment_muB": 0.04, "guest_bader_charge_e": 0.57, "largest_move_of_a_sheet_atom_A": 0.21, "cell_moment_muB": {"r²SCAN+rVV10": 1.0, "HSE06+rVV10": 1.0, "rev-vdW-DF2": 1.0, "RPBE": 1.0}, "highest_filled_and_lowest_empty_level_from_the_upper_vacuum_eV": {"r²SCAN+rVV10": [-5.76, -5.43], "HSE06+rVV10": [-6.05, -5.3]}}, "structures": {"about": "Cartesian positions in Å, from r²SCAN+rVV10, of the guest and of 24 of the sheet's atoms about its way.", "cell": [[14.265, 8.236, 0.0], [-14.265, 8.236, 0.0], [0.0, 0.0, 17.0]], "empty": ["W 3.11 -0.20 0.00", "S 4.69 -0.93 1.57", "S 4.69 -0.93 -1.57", "S -2.88 1.66 1.50", "S -2.88 1.66 -1.50", "W -1.35 2.82 0.00", "S -1.54 4.54 1.58", "S -1.54 4.54 -1.58", "W 1.37 2.82 0.00", "S 2.90 1.68 1.51", "S 2.90 1.68 -1.51", "S 1.55 4.55 1.58", "S 1.55 4.55 -1.58", "W -1.76 -2.60 0.00", "S -0.01 -3.35 1.51", "S -0.01 -3.35 -1.51", "W 1.73 -2.59 0.00", "S 3.15 -3.60 1.57", "S 3.15 -3.60 -1.57", "S -3.16 -3.61 1.58", "S -3.16 -3.61 -1.58", "S -4.70 -0.94 1.58", "S -4.70 -0.94 -1.58", "W -3.11 -0.24 0.00"], "landing_from_above": ["Al 0.00 0.01 0.00", "W 2.99 -0.09 0.00", "S 4.62 -0.89 1.55", "S 4.62 -0.89 -1.55", "S -3.01 1.73 1.55", "S -3.01 1.73 -1.55", "W -1.43 2.62 0.00", "S -1.55 4.44 1.55", "S -1.55 4.44 -1.55", "W 1.43 2.62 0.00", "S 3.01 1.73 1.55", "S 3.01 1.74 -1.55", "S 1.55 4.44 1.55", "S 1.55 4.44 -1.55", "W -1.58 -2.53 0.00", "S 0.00 -3.44 1.55", "S 0.00 -3.44 -1.55", "W 1.58 -2.53 0.00", "S 3.08 -3.56 1.55", "S 3.08 -3.56 -1.55", "S -3.08 -3.56 1.55", "S -3.08 -3.56 -1.55", "S -4.62 -0.89 1.55", "S -4.62 -0.89 -1.55", "W -2.99 -0.09 0.00"]}, "run_times": ["relaxation with r²SCAN+rVV10 in our DFT code (3 atoms): 5 s on 8 vCPUs (AMD EPYC).", "starting structures, relaxed by the learned potential PET-MAD-S 1.6 (74 atoms): 61 s on 4 vCPUs (AMD EPYC).", "r²SCAN+rVV10 relaxations in our DFT code, with searches for lower electronic states, 22 runs (74 to 75 atoms): 188 to 836 s each on 16 vCPUs (AMD EPYC).", "a search for resting places and paths, by the learned potential PET-MAD-S 1.6 (75 atoms): 145 s on 8 vCPUs (AMD EPYC).", "single points in our DFT code, with searches for lower electronic states, by r²SCAN+rVV10, rev-vdW-DF2, RPBE, 3 runs (1 to 75 atoms): 78 to 963 s each on 16 vCPUs (AMD EPYC).", "HSE06+rVV10 single point in our DFT code, started from r²SCAN+rVV10's, with searches for lower electronic states, 3 runs (1 to 75 atoms): 27 to 67 s each on one H200.", "r²SCAN+rVV10 relaxation of the solid metal in our DFT code (1 atoms): 9 s on 8 vCPUs (AMD EPYC)."]}